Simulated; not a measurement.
{"formula": "BiMn4Se8", "space_group": "R-3m", "property": "relaxed structure and formation energy", "method": {"name": "r²SCAN+rVV10", "program": "our DFT code"}, "notes": ["A learned potential took the relaxation's first steps, and DFT finished it. No distortion of lower symmetry was looked for, except any that an order of spins or orbitals brings, so the crystal may be unstable against one.", "The values with spin–orbit coupling rest on a further run, with no atom moved and the spins started along c. All the others leave it out. In our tests on six compounds, our DFT code and VASP differed by 0.01 eV per atom on average in the coupling's effect on the formation energy.", "The hull is built from a list of measured and predicted phases of these elements, in the same method. Most of those were relaxed by a learned potential and then loosely by DFT, which in a few left the potential's cell as it was.", "In our tests the cohesive energies of 22 transition metals missed by 0.4 eV per atom on average, and a compound carries its elements' errors in proportion.", "Without spin–orbit coupling, which lowers free atoms of Tl, Pb, Bi and Po, the cohesive energy is too high.", "The states at the Fermi level are averaged over about 0.1 eV.", "A label such as Mn1 counts that element's sites, in the structure's order.", "Our list of phases has no other structure of this formula, so none was compared.", "Without a U, r²SCAN+rVV10 can turn an insulating sulfide or selenide with moments into a metal, as r²SCAN did GaV₄S₈ in our tests, though most such metals had no gap in HSE06 either.", "r²SCAN+rVV10 can give a metal moments that are too large, or that the real one lacks, and can choose the wrong order."], "caution": "Some of these results are doubtful; see the notes after them.", "values": {"formation_energy_eV_per_atom": -0.628, "energy_above_hull_meV_per_atom": 66, "cohesive_energy_eV_per_atom": 3.55, "band_gap_eV": 0.0, "states_at_fermi_level_per_eV_per_atom": 0.3, "unenhanced_sommerfeld_coefficient_mJ_per_K2_per_mol_of_atoms": 0.71, "density_g_per_cm3": 5.61, "volume_Å3_per_atom": 24.15, "magnetic_order": "ferromagnetic", "kind_of_order_is_decided_in_this_method": true, "net_moment_μB_per_formula_unit": 15.0, "formation_energy_with_spin_orbit_eV_per_atom": -0.611, "band_gap_with_spin_orbit_eV": 0.0, "states_at_fermi_level_with_spin_orbit_per_eV_per_atom": 0.31, "dimensions_of_bonding": 3, "is_polar": false, "nearest_neighbours_Å": {"Mn–Se": 2.52, "Bi–Se": 2.87}, "neighbours": {"Bi": "6 Se at 2.87 Å [BiSe₆ octahedron, angles 80 to 100°]", "Mn1": "6 Se at 2.55 Å [MnSe₆ octahedron]", "Mn2": "6 Se (2 at 2.52 and 4 at 2.57 Å) [MnSe₆ octahedron]", "Se1": "3 Mn at 2.52 Å", "Se2": "3 Mn (1 at 2.55 and 2 at 2.57 Å) and 1 Bi at 2.87 Å"}, "shortest_distances_of_other_pairs_Å": {"Mn–Mn": 3.68, "Bi–Mn": 3.97}, "lowest_mixture_of_other_formulas": [{"formula": "MnSe2", "space_group": "P-3m1", "share_of_atoms": 0.577, "formation_energy_eV_per_atom": -0.685, "structure_is_by_analogy": true}, {"formula": "MnSe", "space_group": "P6_3/mmc", "share_of_atoms": 0.231, "formation_energy_eV_per_atom": -0.93, "structure_is_from": "the Materials Project"}, {"formula": "Bi2Se3", "space_group": "R-3m", "share_of_atoms": 0.192, "formation_energy_eV_per_atom": -0.439, "structure_is_from": "the Materials Project"}], "energy_above_that_mixture_meV_per_atom": 66}, "structure": {"cell": {"a": 7.352, "c": 20.124}, "sites": [["Bi", "3a", 0, 0, 0], ["Mn", "3b", 0, 0, 0.5], ["Mn", "9d", 0.5, 0, 0.5], ["Se", "6c", 0, 0, 0.2346], ["Se", "18h", 0.1682, 0.8318, 0.0952]], "relaxed_in": "r²SCAN+rVV10", "before_relaxation": {"source": "a calculated one from the Alexandria database", "space_group": "R-3m", "cell": {"a": 7.337, "c": 20.988}, "sites": [["Bi", "3a", 0, 0, 0], ["Mn", "3b", 0, 0, 0.5], ["Mn", "9d", 0.5, 0, 0.5], ["Se", "6c", 0, 0, 0.2316], ["Se", "18h", 0.1663, 0.8337, 0.0983]]}}, "notes_on_the_results": {"notes": ["Through its 6 Se, Bi shares edges with 6 Mn, and corners with 6 Mn. Through its 6 Se, Mn1 shares edges with 6 Mn, and corners with 6 Bi. Through its 6 Se, Mn2 shares edges with 2 Bi and 6 Mn.", "The formation energy is relative to rhombohedral Bi, antiferromagnetic δ-Mn (lower in r²SCAN+rVV10 than its usual form) and trigonal Se.", "The MnSe₂ in the mixture lies 50 meV per atom below a measured form, which is in space group Pa-3 (COD 1010097).", "The Mn ions lie on a symmetry axis and, by a rough count from the net moment, may have their d level partly filled, and no run started from a Jahn–Teller distortion that alternates from ion to ion. So r²SCAN+rVV10 could have missed a gap that needs such a distortion, or an order of the orbitals or charges."], "on_the_method": {"known_error": "On compounds with a large volume per atom in our tests, it missed measured formation enthalpies by 0.06 eV per atom and volumes by 1.7% on average. Its competing phases and elements may have used any of our builds. Put on one zero, their energies agreed within 0.13 meV per atom in nine of ten, but about one magnetic run in fifty ended in another state."}}, "run_times": {"relaxation_and_ground_state": ["The learned potential PET-OMat, first guess at the structure, which DFT may not use (13 atoms): 8 s on 4 vCPUs (Intel Xeon).", "Our DFT code, r²SCAN+rVV10 single point (13 atoms, 50 k-points, spin-polarised): 12 s on 4 vCPUs (AMD EPYC).", "Our DFT code, r²SCAN+rVV10 single point, 17 runs (spin-polarised): from 6 s (13 atoms, 162 k-points, light settings) to 46 s (52 atoms, 100 k-points) on 16 vCPUs, summing to 5.9 min.", "Our DFT code, r²SCAN+rVV10 relaxation, 4 runs (spin-polarised, 6 steps): from 18 s (13 atoms, 5×5×5 k-mesh) to 1.9 min (52 atoms, 49 k-points) on 16 vCPUs, summing to 3.1 min.", "Our DFT code, r²SCAN+rVV10 single point with band energies, 2 runs (13 atoms, 400 k-points, spin-polarised): 27 s (bands at 3 k-points) and 31 s (bands at 101 k-points) on 16 vCPUs (AMD EPYC).", "Our DFT code, r²SCAN+rVV10 single point with density of states (13 atoms, 4×4×4 k-mesh, 8×8×8 k-mesh for the density of states, spin-polarised): 15 s on 16 vCPUs (AMD EPYC).", "Our DFT code, r²SCAN+rVV10+SOC single point with density of states (13 atoms, 4×4×4 k-mesh, 8×8×8 k-mesh for the density of states): 43 s on 16 vCPUs (AMD EPYC).", "Together these used 2.9 vCPU-hours."]}}